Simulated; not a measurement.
{"reaction": "[Zn(NHtBu)2]2 → 2 Zn(NHtBu)2", "what": "Splitting the dimer of bis(tert-butylamido)zinc, in the gas", "ligands": {"NHtBu": "tert-butylamido"}, "about": "Each species is calculated as one uncharged molecule in vacuum, in its lowest form found, whatever its form in a real solid, liquid or vapour. Molecules are chosen to fill series, and some have never been made.", "series": ["Splitting the dimer of ZnZ2, in the gas"], "method": {"program": "The DFT code, in Gaussian basis sets, with all electrons and scalar relativity (X2C).", "structures": "Shapes, conformers and spins were searched with the learned potential OrbMol-v2. The lowest few of each spin were then relaxed in PBE0-D3(BJ), which also gave the harmonic vibrations. That used x2c-TZVPPall on C and H, and the energies' basis on other atoms.", "energies": "Single points on those structures, each with a search for lower electronic states, in x2c-TZVPPall (quadruple zeta from K on) with added diffuse functions, and with no counterpoise correction. Open shells are unrestricted, and so is a singlet where that lowers it. Each species has the spin that is lowest in ωB97M-V, which is the main method. ωB97M(2) is a double hybrid.", "thermal_terms": "An ideal gas at 1 bar, of rigid rotors with PBE0-D3(BJ)'s unscaled harmonic vibrations. The entropy of modes under about 100 cm⁻¹ is damped by Grimme's formula. Only one conformer counts, so entropies and free energies of floppy molecules are rough. All the methods share these terms, and the spin–orbit shift.", "charges_and_bond_orders": "Intrinsic charges and spin populations come from the DFT code's own form of intrinsic atomic orbitals, and bond orders are Wiberg–Mayer indices in similar orbitals.", "spin_orbit_coupling": "Only degenerate radicals' first-order lowering is counted, from their PBE0 orbitals, or for a free atom from the DFT code's built-in PBE atom."}, "check_against_measurements": "This reaction counts as unchecked, as the check had too few cases like it. On 20 measured enthalpies of splitting dimers (halides of Li, Na, K, Al, Ga, In, Sn and Fe, and Al2Me6), ωB97M-V is off by a mean of 5 kJ/mol (3.1%), and passes the marks that were set beforehand.", "check_of_the_search": "Of 139 random reactions that were searched again, with 2.5 times the effort and other random starts, 0 of 263 species and 2 of 32 saddles came out over 4 kJ/mol lower. The largest fall in a barrier was 41 kJ/mol (13%). The reaction enthalpies moved by a mean of 0.1 kJ/mol (0.04%). That leaves out 1 whose repeat hadn't ended.", "products_less_reactants": {"enthalpy_at_298_K_kJ_per_mol": {"ωB97M-V": 159.9, "PBE0-D3(BJ)": 157.7, "r²SCAN-D4": 155.0, "ωB97M(2)": 161.3}, "agreement": "The 4 values agree on its sign. They span 6 kJ/mol, or 4% of ωB97M-V's.", "its_parts_kJ_per_mol": {"ωB97M-V electronic energy": 167.1, "spin–orbit shift": 0.0, "PBE0-D3(BJ) zero-point energy": -8.0, "heating to 298 K": 0.9}, "PBE0-D3(BJ)_entropy_at_298_K_J_per_mol_K": 228, "ωB97M-V_Gibbs_energy_at_1_bar_kJ_per_mol": {"298 K": 92, "500 K": 44, "700 K": -4}, "D3(BJ)_dispersion's_part_of_PBE0's_value_kJ_per_mol": 44.2}, "ceilings_on_the_rate": {"method": "A rough ceiling, as no path was searched: the equilibrium constant, times the rate at which the two products would rejoin if every collision of hard spheres 5 Å across did so, and at most kT/h. A barrier to rejoining, a change of spin or the need to line up makes the real rate lower, perhaps by powers of ten. It's the forward rate alone, in the high-pressure limit, so a small molecule at a reactor's pressure can be far slower, and a surface far faster. The rates aren't checked against measurements, and an error of 10 kJ/mol changes one 8-fold at 300 °C. The methods share their entropies, whose error can be tenfold too, and isn't in the spread.", "200 °C": {"log10_of_the_rate_per_s": {"ωB97M-V": 3.7, "PBE0-D3(BJ)": 4.0, "r²SCAN-D4": 4.3, "ωB97M(2)": 3.6}, "spread_across_methods_in_powers_of_ten": 0.7, "in_ωB97M-V": {"set_by": "the products' parting", "ΔH_kJ_per_mol": 158, "log10_of_the_prefactor_of_exp(−ΔH/RT)_per_s": 21.2}}, "300 °C": {"log10_of_the_rate_per_s": {"ωB97M-V": 6.8, "PBE0-D3(BJ)": 7.0, "r²SCAN-D4": 7.3, "ωB97M(2)": 6.7}, "spread_across_methods_in_powers_of_ten": 0.6, "in_ωB97M-V": {"set_by": "the products' parting", "ΔH_kJ_per_mol": 157, "log10_of_the_prefactor_of_exp(−ΔH/RT)_per_s": 21.1}}, "400 °C": {"log10_of_the_rate_per_s": {"ωB97M-V": 9.0, "PBE0-D3(BJ)": 9.2, "r²SCAN-D4": 9.4, "ωB97M(2)": 8.9}, "spread_across_methods_in_powers_of_ten": 0.5, "in_ωB97M-V": {"set_by": "the products' parting", "ΔH_kJ_per_mol": 155, "log10_of_the_prefactor_of_exp(−ΔH/RT)_per_s": 21.0}}}, "species": [{"species": "[Zn(NHtBu)2]2", "name": "bis(tert-butylamido)zinc dimer", "formula": "C16H40N4Zn2", "spin": "singlet", "starts_relaxed": {"by the learned potential": 80, "by DFT, until clearly higher": 2}, "in_PBE0-D3(BJ)": {"bonds_to_the_centre": [{"ligand": "NHtBu", "count": 2, "distances_Å": {"Zn–N": 1.831}, "bond_order": 0.53, "relaxed_force_constant_N_per_m": 287, "ligand's_intrinsic_charge_e": -0.7}, {"ligand": "NHtBu", "count": 2, "binds": "bridging", "distances_Å": {"Zn–N": [2.012, 2.012]}, "sum_of_those_bonds'_orders": 0.6, "ligand's_intrinsic_charge_e": -0.66}], "angles_degrees": {"N–Zn–N": [89, 130, 139]}, "distance_between_the_centres_Å": 2.788, "bond_order_between_the_centres": 0.0, "centre's_charge_e": {"intrinsic": 1.37, "Bader": 1.1}, "dipole_moment_D": 1.91, "highest_filled_level_eV": -5.59, "orbital_gap_eV": 5.08, "zero_point_energy_kJ_per_mol": 1451.9, "entropy_at_298_K_J_per_mol_K": 803, "strongest_harmonic_infrared_bands_[cm⁻¹,km/mol]": [[1243, 186], [1262, 263], [3036, 178], [3117, 204], [3125, 350]], "atoms_Å": "Zn 0.000 0.000 0.000; C 0.297 -2.375 2.142; C 0.693 -1.019 2.712; C 2.215 -0.971 2.887; C 0.031 -0.841 4.078; N 0.226 0.022 1.817; H 0.619 -3.188 2.796; H -0.788 -2.433 2.025; H 0.758 -2.532 1.164; H 2.518 0.001 3.283; H 2.710 -1.109 1.924; H 2.573 -1.745 3.573; H 0.355 -1.608 4.786; H 0.288 0.134 4.501; H -1.055 -0.891 3.979; H 0.281 0.927 2.263; C 1.897 -0.156 -2.619; C 1.336 -1.514 -2.218; C 1.134 -2.363 -3.470; C 2.326 -2.211 -1.290; N 0.048 -1.309 -1.528; H 2.067 0.476 -1.742; H 2.852 -0.269 -3.134; H 1.217 0.368 -3.298; H 2.079 -2.532 -3.990; H 0.715 -3.338 -3.211; H 0.446 -1.872 -4.162; H 2.505 -1.611 -0.395; H 3.284 -2.378 -1.787; H 1.939 -3.183 -0.973; H -0.307 -2.224 -1.270; Zn -1.335 -0.168 -2.442; C -2.833 -2.767 -3.583; C -3.174 -1.505 -4.365; C -2.501 -1.565 -5.741; C -4.689 -1.433 -4.557; N -2.735 -0.349 -3.607; H -3.161 -3.662 -4.116; H -3.319 -2.748 -2.605; H -1.754 -2.846 -3.432; H -2.724 -0.660 -6.310; H -1.417 -1.629 -5.627; H -2.838 -2.427 -6.325; H -5.064 -2.288 -5.125; H -4.961 -0.525 -5.103; H -5.190 -1.408 -3.588; H -3.133 0.498 -3.986; C -2.982 1.452 -0.061; C -1.886 2.280 -0.717; C -1.278 3.232 0.308; C -2.472 3.082 -1.875; N -0.853 1.359 -1.219; H -3.431 0.765 -0.784; H -3.774 2.094 0.328; H -2.579 0.872 0.775; H -2.022 3.935 0.688; H -0.465 3.812 -0.137; H -0.875 2.673 1.155; H -2.932 2.414 -2.606; H -3.235 3.782 -1.528; H -1.692 3.658 -2.380; H -0.126 1.919 -1.656"}}, {"species": "Zn(NHtBu)2", "name": "bis(tert-butylamido)zinc", "formula": "C8H20N2Zn", "spin": "singlet", "starts_relaxed": {"by the learned potential": 32, "by DFT, until clearly higher": 2}, "in_PBE0-D3(BJ)": {"bonds_to_the_centre": [{"ligand": "NHtBu", "count": 2, "distances_Å": {"Zn–N": 1.796}, "bond_order": 0.56, "relaxed_force_constant_N_per_m": 326, "ligand's_intrinsic_charge_e": -0.67}], "angles_degrees": {"N–Zn–N": [176]}, "centre's_charge_e": {"intrinsic": 1.33, "Bader": 1.06}, "dipole_moment_D": 0.46, "highest_filled_level_eV": -6.06, "orbital_gap_eV": 5.6, "zero_point_energy_kJ_per_mol": 722.0, "entropy_at_298_K_J_per_mol_K": 515, "strongest_harmonic_infrared_bands_[cm⁻¹,km/mol]": [[1016, 68], [1258, 211], [3028, 127], [3114, 183], [3129, 134]], "atoms_Å": "Zn 0.000 0.000 0.000; C -1.841 2.118 -1.241; C -1.894 2.166 0.280; C -1.149 3.409 0.773; C -3.351 2.241 0.732; N -1.299 0.946 0.802; H -0.804 2.073 -1.594; H -2.371 1.239 -1.614; H -2.296 3.007 -1.680; H -1.605 4.330 0.400; H -0.108 3.381 0.444; H -1.155 3.448 1.865; H -3.839 3.145 0.361; H -3.902 1.371 0.372; H -3.411 2.253 1.823; H -1.390 0.885 1.805; C 1.272 -3.405 -0.633; C 0.997 -2.220 -1.563; C -0.456 -2.264 -2.016; C 1.910 -2.315 -2.785; N 1.234 -0.951 -0.894; H 1.115 -4.362 -1.138; H 0.615 -3.361 0.238; H 2.305 -3.376 -0.277; H -0.677 -3.192 -2.546; H -1.135 -2.209 -1.158; H -0.674 -1.426 -2.683; H 1.713 -1.488 -3.468; H 1.764 -3.257 -3.320; H 2.959 -2.262 -2.481; H 2.205 -0.834 -0.648"}}], "notes_on_the_results": {"remarks": ["The dimer is bridged by 2 NHtBu."]}, "run_times": ["search over shapes, conformers and spins, with the learned potential OrbMol-v2, 2 runs (31 to 62 atoms): 107 to 1,737 s each on 4 vCPUs (AMD EPYC, Intel Xeon).", "PBE0-D3(BJ) relaxations and vibrations, in the DFT code (62 atoms): 1,525 s on 32 vCPUs (AMD EPYC).", "single points in four functionals, with PBE0's charges and bond orders, in the DFT code (62 atoms): 638 s on 32 vCPUs (Intel Xeon).", "PBE0-D3(BJ) relaxations and vibrations, in the DFT code (31 atoms): 418 s on 16 vCPUs (AMD EPYC).", "single points in four functionals, with PBE0's charges and bond orders, in the DFT code (31 atoms): 161 s on 16 vCPUs (AMD EPYC)."]}